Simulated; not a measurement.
{"formula": "Li2MgFeF6", "space_group": "P1", "property": "orbital make-up of the electronic states", "method": {"name": "r²SCAN+U (U = 2.5 eV on Fe), with Löwdin's projections of the states", "program": "our DFT code", "known_error": "In our tests on eleven compounds of Cr to Ni, VASP's U, which acts on other orbitals than our DFT code's, gave the d states 1 to 9 points more of the valence edge, in one made the lowest empty state another band's, and moved the d states' centre up by up to 0.4 eV and the anion's p down by up to 0.6 in the five where those were compared, while another choice of orbitals often changes a share by 10 to 60% of itself."}, "notes": ["Our DFT code projects the states on free atoms' orbitals, made orthogonal by Löwdin's method, and our own script averages over energy, so counts and shares are approximate.", "A shell's centre is the mean energy of the middle 80% of its filled states, over all its element's atoms, and its marks are the means around their 10% and 90% points. Its count includes its share of the bonds, so a formally empty shell has one too.", "What a shell has below the lowest energy that is counted, as in the 2s bands of N, O and F, is left out, so its count can be short.", "Energies are from the valence-band top, and states are counted down to −12 eV. A shell may have gaps between its marks, so its centre is a mean and needn't be a level. Weight in a distant band can pull a mark far out, and the centre too.", "The U lowers the filled states of the shell that it acts on and raises the empty ones, so these figures depend on its size.", "The shares of the highest filled and the lowest empty state are means over any states that are degenerate with them. Those within 0.3 eV can differ, since a flatter band nearby can outweigh that state.", "The rest of the states lies in shells that aren't named, such as most elements' outer s, or in no orbital, as between the atoms. Most metals' empty p shells aren't projected on, so their neighbours' counts and shares take in part of that weight.", "The remaining notes are on the crystal's structure and ground state.", "In our tests on five chlorides and bromides, the gap in r²SCAN with a U was up to 1.5 eV too narrow. We have tested no fluoride, whose gap may be several eV too narrow.", "r²SCAN+U can choose the wrong magnetic order, or give one to a crystal that really has none."], "caution": "The crystal's structure or ground state is in some doubt; see the notes after the results.", "values": {"filled_shells": {"Fe 3d": {"electrons_per_atom": 6.1, "centre_eV": -3.32, "lower_mark_eV": -6.6, "upper_mark_eV": -0.3}, "F 2p": {"electrons_per_atom": 5.8, "centre_eV": -5.21, "lower_mark_eV": -6.7, "upper_mark_eV": -4.0}}, "shares_within_0.3_eV_of_the_valence_band_top_percent": {"Fe 3d": 93, "F 2p": 6}, "shares_within_0.3_eV_of_the_conduction_band_bottom_percent": {"Fe 3d": 96, "F 2p": 3, "the rest": 1}, "shares_of_the_highest_filled_state_percent": {"Fe 3d": 93, "F 2p": 7}, "shares_of_the_lowest_empty_state_percent": {"Fe 3d": 96, "F 2p": 3, "the rest": 2}, "other_spins_edge_below_the_valence_band_top_eV": 1.91, "other_spins_edge_above_the_conduction_band_bottom_eV": 0.27, "top_and_bottom_have_opposite_spins": false}, "structure": {"cell": {"a": 5.064, "b": 5.07, "c": 5.441, "alpha": 116.76, "beta": 91.18, "gamma": 119.66}, "sites": [["Li", "1a", 0, 0, 0], ["Li", "1a", 0.4879, 0.9814, 0.4921], ["Mg", "1a", 0.6979, 0.4067, 0.1135], ["Fe", "1a", 0.2011, 0.4109, 0.62], ["F", "1a", 0.0927, 0.8898, 0.3214], ["F", "1a", 0.299, 0.9243, 0.8346], ["F", "1a", 0.4192, 0.5225, 0.3176], ["F", "1a", 0.607, 0.5329, 0.8336], ["F", "1a", 0.7939, 0.225, 0.332], ["F", "1a", 0.8956, 0.2116, 0.8323]], "relaxed_in": "r²SCAN+U (U = 2.5 eV on Fe)", "starting_structure": "a calculated one from the Alexandria database"}, "ground_state": {"method": "r²SCAN+U", "program": "our DFT code", "energy_above_hull_meV_per_atom": 24, "magnetic_order": "ferromagnetic", "kind_of_order_is_decided_in_this_method": false}, "notes_on_the_results": {"notes": ["The remaining notes are on the crystal's structure and ground state.", "The magnetic order is undecided, since the lowest states are too close to rank with confidence.", "The electrons with a U may settle in several states, and this is the lowest that a search found in this cell."]}, "run_times": {"this_property": ["Our DFT code, r²SCAN+U single point with density of states (10 atoms, 252 k-points, 2,340-point k-mesh for the density of states, spin-polarised): 84 s on 16 vCPUs (AMD EPYC)."]}}